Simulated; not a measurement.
{"series": "dissociative adsorption, as the face changes (reaction: Ge₂H₆(g) → GeH₃* + GeH₃*; crystal: Si; cover of the other sites: H; site's atoms: Si and Ge)", "what_changes": "the face", "about": "These values are gathered from the members' own records, and the series may have further members that aren't given here. A pair of members is compared in the methods that have both. The methods disagree on it if two put it in opposite orders, each by more than any stated margin, and it's otherwise too close to tell if one is within that margin. Signs are counted likewise. A percentage is null where the mean size is within the margin. Agreement between methods doesn't show that they're right.", "quantities": [{"quantity": "the barrier from the lowest earlier minimum on the surface to the saddle, in eV", "methods_and_checks": [{"for": ["(001)-2×1 with rebonded SB steps, at two neighbouring rebonded atoms at a step's foot (bare Si and bare Ge)", "(001)-2×1, at the two atoms of one dimer (bare Si and bare Ge)"], "about": "Plane-wave PAW DFT on slabs in the DFT code, with no zero-point terms. A learned potential proposed the structures, r²SCAN+rVV10 converged them, and any other method is a single point on those. This sort of step missed our check against measurements. Against 3 measured activation energies of hydrides' and HCl's sticking on Si(001) and Ge(001), with zero-point terms added and the lowest of our mechanisms for each, r²SCAN+rVV10 was off by 0.33 eV on average (98% of their mean size), and too low in each. On the same structures the error was 0.26 eV (77%) in HSE06-D3(BJ), 0.21 eV (62%) in rev-vdW-DF2, 0.19 eV (57%) in RPBE. An apparent activation energy of sticking is only a rough measure of the saddle's energy from the gas. RPBE has no dispersion term, so can put a state that dispersion binds, as it does a large adsorbed molecule, far too high. The methods' agreement is therefore also counted without it."}, {"for": ["(110), at two bonded surface atoms (bare Si and bare Ge)"], "about": "Plane-wave PAW DFT on slabs in the DFT code, with no zero-point terms. A learned potential proposed the structures, r²SCAN+rVV10 converged them, and any other method is a single point on those. This sort of step missed our check against measurements. Against 3 measured activation energies of hydrides' and HCl's sticking on Si(001) and Ge(001), with zero-point terms added and the lowest of our mechanisms for each, r²SCAN+rVV10 was off by 0.33 eV on average (98% of their mean size), and too low in each. On the same structures the error was 0.26 eV (77%) in HSE06-D3(BJ), 0.21 eV (62%) in rev-vdW-DF2, 0.19 eV (57%) in RPBE. An apparent activation energy of sticking is only a rough measure of the saddle's energy from the gas. RPBE has no dispersion term, so can put a state that dispersion binds, as it does a large adsorbed molecule, far too high. The methods' agreement is therefore also counted without it. A value “on a cluster” is a hybrid's on the slab, corrected to the named method on a cluster that is cut from it, and so isn't independent of that hybrid's."}], "members": [{"member": "(001)-2×1 with rebonded SB steps, at two neighbouring rebonded atoms at a step's foot (bare Si and bare Ge)", "note": "Its own record lists a doubt. Its reaction energy is for the product in which GeH₃ goes to the Si atom and GeH₃ to the Ge atom, and its other values are for a path on which GeH₃ goes to the Ge atom and GeH₃ to the Si atom.", "r²SCAN+rVV10": 0.56, "HSE06-D3(BJ)": 0.56, "rev-vdW-DF2": 0.55, "RPBE": 0.7}, {"member": "(001)-2×1, at the two atoms of one dimer (bare Si and bare Ge)", "note": "Its own record lists a doubt. Its reaction energy is for the product in which GeH₃ goes to the Ge atom and GeH₃ to the Si atom, and its other values are for a path on which GeH₃ goes to the Si atom and GeH₃ to the Ge atom.", "r²SCAN+rVV10": 0.74, "HSE06-D3(BJ)": 0.76, "rev-vdW-DF2": 0.69, "RPBE": 0.72, "ωB97M-V": 0.93}, {"member": "(110), at two bonded surface atoms (bare Si and bare Ge)", "note": "Its own record lists a doubt.", "r²SCAN+rVV10": 0.54, "CCSD(T) on a cluster": 0.7, "HSE06-D3(BJ)": 0.55, "rev-vdW-DF2": 0.51, "RPBE": 0.57, "ωB97M-V on a cluster": 0.74}], "agreement": {"margin": 0.03, "all methods but RPBE and CCSD(T) on a cluster and ωB97M-V on a cluster": {"on_each_member's_sign": {"agree": 3, "disagree": 0}, "on_each_pair's_order": {"agree": 2, "disagree": 0, "too_close_to_tell": 1}}, "all methods": {"on_each_member's_sign": {"agree": 3, "disagree": 0}, "on_each_pair's_order": {"agree": 1, "disagree": 0, "too_close_to_tell": 2}}, "HSE06-D3(BJ) against r²SCAN+rVV10": {"on_each_member's_sign": {"agree": 3, "disagree": 0}, "on_each_pair's_order": {"agree": 2, "disagree": 0, "too_close_to_tell": 1}, "mean_difference": 0.01, "mean_absolute_difference_as_percent_of_the_mean_size": 1.6, "mean_absolute_difference_in_changes_between_members_as_percent_of_their_mean_size": 10.0}, "rev-vdW-DF2 against r²SCAN+rVV10": {"on_each_member's_sign": {"agree": 3, "disagree": 0}, "on_each_pair's_order": {"agree": 2, "disagree": 0, "too_close_to_tell": 1}, "mean_difference": -0.03, "mean_absolute_difference_as_percent_of_the_mean_size": 4.9, "mean_absolute_difference_in_changes_between_members_as_percent_of_their_mean_size": 20.0}, "RPBE against r²SCAN+rVV10": {"on_each_member's_sign": {"agree": 3, "disagree": 0}, "on_each_pair's_order": {"agree": 1, "disagree": 0, "too_close_to_tell": 2}, "mean_difference": 0.05, "mean_absolute_difference_as_percent_of_the_mean_size": 10.3, "mean_absolute_difference_in_changes_between_members_as_percent_of_their_mean_size": 80.0}}}, {"quantity": "the largest rise on the whole way from the reactants to the products, any desorption included, in eV", "methods_and_checks": [{"for": ["(001)-2×1 with rebonded SB steps, at two neighbouring rebonded atoms at a step's foot (bare Si and bare Ge)", "(001)-2×1, at the two atoms of one dimer (bare Si and bare Ge)"], "about": "Plane-wave PAW DFT on slabs in the DFT code, with no zero-point terms. A learned potential proposed the structures, r²SCAN+rVV10 converged them, and any other method is a single point on those. This sort of step missed our check against measurements. Against 3 measured activation energies of hydrides' and HCl's sticking on Si(001) and Ge(001), with zero-point terms added and the lowest of our mechanisms for each, r²SCAN+rVV10 was off by 0.33 eV on average (98% of their mean size), and too low in each. On the same structures the error was 0.26 eV (77%) in HSE06-D3(BJ), 0.21 eV (62%) in rev-vdW-DF2, 0.19 eV (57%) in RPBE. An apparent activation energy of sticking is only a rough measure of the saddle's energy from the gas. RPBE has no dispersion term, so can put a state that dispersion binds, as it does a large adsorbed molecule, far too high. The methods' agreement is therefore also counted without it."}, {"for": ["(110), at two bonded surface atoms (bare Si and bare Ge)"], "about": "Plane-wave PAW DFT on slabs in the DFT code, with no zero-point terms. A learned potential proposed the structures, r²SCAN+rVV10 converged them, and any other method is a single point on those. This sort of step missed our check against measurements. Against 3 measured activation energies of hydrides' and HCl's sticking on Si(001) and Ge(001), with zero-point terms added and the lowest of our mechanisms for each, r²SCAN+rVV10 was off by 0.33 eV on average (98% of their mean size), and too low in each. On the same structures the error was 0.26 eV (77%) in HSE06-D3(BJ), 0.21 eV (62%) in rev-vdW-DF2, 0.19 eV (57%) in RPBE. An apparent activation energy of sticking is only a rough measure of the saddle's energy from the gas. RPBE has no dispersion term, so can put a state that dispersion binds, as it does a large adsorbed molecule, far too high. The methods' agreement is therefore also counted without it. A value “on a cluster” is a hybrid's on the slab, corrected to the named method on a cluster that is cut from it, and so isn't independent of that hybrid's."}], "members": [{"member": "(001)-2×1 with rebonded SB steps, at two neighbouring rebonded atoms at a step's foot (bare Si and bare Ge)", "note": "Its own record lists a doubt. Its reaction energy is for the product in which GeH₃ goes to the Si atom and GeH₃ to the Ge atom, and its other values are for a path on which GeH₃ goes to the Ge atom and GeH₃ to the Si atom.", "r²SCAN+rVV10": 0.56, "HSE06-D3(BJ)": 0.56, "rev-vdW-DF2": 0.55, "RPBE": 0.7}, {"member": "(001)-2×1, at the two atoms of one dimer (bare Si and bare Ge)", "note": "Its own record lists a doubt. Its reaction energy is for the product in which GeH₃ goes to the Ge atom and GeH₃ to the Si atom, and its other values are for a path on which GeH₃ goes to the Si atom and GeH₃ to the Ge atom.", "r²SCAN+rVV10": 0.74, "HSE06-D3(BJ)": 0.76, "rev-vdW-DF2": 0.69, "RPBE": 0.77, "ωB97M-V": 0.93}, {"member": "(110), at two bonded surface atoms (bare Si and bare Ge)", "note": "Its own record lists a doubt.", "r²SCAN+rVV10": 0.54, "CCSD(T) on a cluster": 0.7, "HSE06-D3(BJ)": 0.55, "rev-vdW-DF2": 0.51, "RPBE": 0.75, "ωB97M-V on a cluster": 0.74}], "agreement": {"margin": 0.03, "all methods but RPBE and CCSD(T) on a cluster and ωB97M-V on a cluster": {"on_each_member's_sign": {"agree": 3, "disagree": 0}, "on_each_pair's_order": {"agree": 2, "disagree": 0, "too_close_to_tell": 1}}, "all methods": {"on_each_member's_sign": {"agree": 3, "disagree": 0}, "on_each_pair's_order": {"agree": 1, "disagree": 1, "too_close_to_tell": 1}}, "HSE06-D3(BJ) against r²SCAN+rVV10": {"on_each_member's_sign": {"agree": 3, "disagree": 0}, "on_each_pair's_order": {"agree": 2, "disagree": 0, "too_close_to_tell": 1}, "mean_difference": 0.01, "mean_absolute_difference_as_percent_of_the_mean_size": 1.6, "mean_absolute_difference_in_changes_between_members_as_percent_of_their_mean_size": 10.0}, "rev-vdW-DF2 against r²SCAN+rVV10": {"on_each_member's_sign": {"agree": 3, "disagree": 0}, "on_each_pair's_order": {"agree": 2, "disagree": 0, "too_close_to_tell": 1}, "mean_difference": -0.03, "mean_absolute_difference_as_percent_of_the_mean_size": 4.9, "mean_absolute_difference_in_changes_between_members_as_percent_of_their_mean_size": 20.0}, "RPBE against r²SCAN+rVV10": {"on_each_member's_sign": {"agree": 3, "disagree": 0}, "on_each_pair's_order": {"agree": 1, "disagree": 0, "too_close_to_tell": 2}, "mean_difference": 0.127, "mean_absolute_difference_as_percent_of_the_mean_size": 20.7, "mean_absolute_difference_in_changes_between_members_as_percent_of_their_mean_size": 90.0}}}, {"quantity": "the saddle's energy from the gas, in eV", "methods_and_checks": [{"for": ["(001)-2×1 with rebonded SB steps, at two neighbouring rebonded atoms at a step's foot (bare Si and bare Ge)", "(001)-2×1, at the two atoms of one dimer (bare Si and bare Ge)"], "about": "Plane-wave PAW DFT on slabs in the DFT code, with no zero-point terms. A learned potential proposed the structures, r²SCAN+rVV10 converged them, and any other method is a single point on those. This sort of step missed our check against measurements. Against 3 measured activation energies of hydrides' and HCl's sticking on Si(001) and Ge(001), with zero-point terms added and the lowest of our mechanisms for each, r²SCAN+rVV10 was off by 0.33 eV on average (98% of their mean size), and too low in each. On the same structures the error was 0.26 eV (77%) in HSE06-D3(BJ), 0.21 eV (62%) in rev-vdW-DF2, 0.19 eV (57%) in RPBE. An apparent activation energy of sticking is only a rough measure of the saddle's energy from the gas. RPBE has no dispersion term, so can put a state that dispersion binds, as it does a large adsorbed molecule, far too high. The methods' agreement is therefore also counted without it."}, {"for": ["(110), at two bonded surface atoms (bare Si and bare Ge)"], "about": "Plane-wave PAW DFT on slabs in the DFT code, with no zero-point terms. A learned potential proposed the structures, r²SCAN+rVV10 converged them, and any other method is a single point on those. This sort of step missed our check against measurements. Against 3 measured activation energies of hydrides' and HCl's sticking on Si(001) and Ge(001), with zero-point terms added and the lowest of our mechanisms for each, r²SCAN+rVV10 was off by 0.33 eV on average (98% of their mean size), and too low in each. On the same structures the error was 0.26 eV (77%) in HSE06-D3(BJ), 0.21 eV (62%) in rev-vdW-DF2, 0.19 eV (57%) in RPBE. An apparent activation energy of sticking is only a rough measure of the saddle's energy from the gas. RPBE has no dispersion term, so can put a state that dispersion binds, as it does a large adsorbed molecule, far too high. The methods' agreement is therefore also counted without it. A value “on a cluster” is a hybrid's on the slab, corrected to the named method on a cluster that is cut from it, and so isn't independent of that hybrid's."}], "members": [{"member": "(001)-2×1 with rebonded SB steps, at two neighbouring rebonded atoms at a step's foot (bare Si and bare Ge)", "note": "Its own record lists a doubt. Its reaction energy is for the product in which GeH₃ goes to the Si atom and GeH₃ to the Ge atom, and its other values are for a path on which GeH₃ goes to the Ge atom and GeH₃ to the Si atom.", "r²SCAN+rVV10": -0.05, "HSE06-D3(BJ)": -0.25, "rev-vdW-DF2": -0.25, "RPBE": 0.62}, {"member": "(001)-2×1, at the two atoms of one dimer (bare Si and bare Ge)", "note": "Its own record lists a doubt. Its reaction energy is for the product in which GeH₃ goes to the Ge atom and GeH₃ to the Si atom, and its other values are for a path on which GeH₃ goes to the Si atom and GeH₃ to the Ge atom.", "r²SCAN+rVV10": 0.19, "HSE06-D3(BJ)": 0.05, "rev-vdW-DF2": 0.18, "RPBE": 0.77, "ωB97M-V": 0.29}, {"member": "(110), at two bonded surface atoms (bare Si and bare Ge)", "note": "Its own record lists a doubt.", "r²SCAN+rVV10": 0.01, "CCSD(T) on a cluster": 0.18, "HSE06-D3(BJ)": -0.12, "rev-vdW-DF2": 0.04, "RPBE": 0.75, "ωB97M-V on a cluster": 0.15}], "agreement": {"margin": 0.03, "all methods but RPBE and CCSD(T) on a cluster and ωB97M-V on a cluster": {"on_each_member's_sign": {"agree": 2, "disagree": 1}, "on_each_pair's_order": {"agree": 3, "disagree": 0}}, "all methods": {"on_each_member's_sign": {"agree": 1, "disagree": 2}, "on_each_pair's_order": {"agree": 2, "disagree": 0, "too_close_to_tell": 1}}, "HSE06-D3(BJ) against r²SCAN+rVV10": {"on_each_member's_sign": {"agree": 2, "disagree": 0, "too_close_to_tell": 1}, "on_each_pair's_order": {"agree": 3, "disagree": 0}, "mean_difference": -0.157, "mean_absolute_difference_as_percent_of_the_mean_size": 188.0, "mean_absolute_difference_in_changes_between_members_as_percent_of_their_mean_size": 29.2}, "rev-vdW-DF2 against r²SCAN+rVV10": {"on_each_member's_sign": {"agree": 2, "disagree": 0, "too_close_to_tell": 1}, "on_each_pair's_order": {"agree": 3, "disagree": 0}, "mean_difference": -0.06, "mean_absolute_difference_as_percent_of_the_mean_size": 96.0, "mean_absolute_difference_in_changes_between_members_as_percent_of_their_mean_size": 95.8}, "RPBE against r²SCAN+rVV10": {"on_each_member's_sign": {"agree": 1, "disagree": 1, "too_close_to_tell": 1}, "on_each_pair's_order": {"agree": 2, "disagree": 0, "too_close_to_tell": 1}, "mean_difference": 0.663, "mean_absolute_difference_as_percent_of_the_mean_size": 796.0, "mean_absolute_difference_in_changes_between_members_as_percent_of_their_mean_size": 66.7}}}, {"quantity": "the adsorption energy, in eV", "methods_and_checks": [{"for": ["(001)-2×1 with rebonded SB steps, at two neighbouring rebonded atoms at a step's foot (bare Si and bare Ge)", "(001)-2×1, at the two atoms of one dimer (bare Si and bare Ge)"], "about": "Plane-wave PAW DFT on slabs in the DFT code, with no zero-point terms. A learned potential proposed the structures, r²SCAN+rVV10 converged them, and any other method is a single point on those. This sort of step missed our check against measurements. Against 3 measured activation energies of hydrides' and HCl's sticking on Si(001) and Ge(001), with zero-point terms added and the lowest of our mechanisms for each, r²SCAN+rVV10 was off by 0.33 eV on average (98% of their mean size), and too low in each. On the same structures the error was 0.26 eV (77%) in HSE06-D3(BJ), 0.21 eV (62%) in rev-vdW-DF2, 0.19 eV (57%) in RPBE. An apparent activation energy of sticking is only a rough measure of the saddle's energy from the gas. RPBE has no dispersion term, so can put a state that dispersion binds, as it does a large adsorbed molecule, far too high. The methods' agreement is therefore also counted without it."}, {"for": ["(110), at two bonded surface atoms (bare Si and bare Ge)"], "about": "Plane-wave PAW DFT on slabs in the DFT code, with no zero-point terms. A learned potential proposed the structures, r²SCAN+rVV10 converged them, and any other method is a single point on those. This sort of step missed our check against measurements. Against 3 measured activation energies of hydrides' and HCl's sticking on Si(001) and Ge(001), with zero-point terms added and the lowest of our mechanisms for each, r²SCAN+rVV10 was off by 0.33 eV on average (98% of their mean size), and too low in each. On the same structures the error was 0.26 eV (77%) in HSE06-D3(BJ), 0.21 eV (62%) in rev-vdW-DF2, 0.19 eV (57%) in RPBE. An apparent activation energy of sticking is only a rough measure of the saddle's energy from the gas. RPBE has no dispersion term, so can put a state that dispersion binds, as it does a large adsorbed molecule, far too high. The methods' agreement is therefore also counted without it. A value “on a cluster” is a hybrid's on the slab, corrected to the named method on a cluster that is cut from it, and so isn't independent of that hybrid's."}], "members": [{"member": "(001)-2×1 with rebonded SB steps, at two neighbouring rebonded atoms at a step's foot (bare Si and bare Ge)", "note": "Its own record lists a doubt. Its reaction energy is for the product in which GeH₃ goes to the Si atom and GeH₃ to the Ge atom, and its other values are for a path on which GeH₃ goes to the Ge atom and GeH₃ to the Si atom.", "r²SCAN+rVV10": -0.61, "HSE06-D3(BJ)": -0.81, "rev-vdW-DF2": -0.8, "RPBE": -0.08}, {"member": "(001)-2×1, at the two atoms of one dimer (bare Si and bare Ge)", "note": "Its own record lists a doubt. Its reaction energy is for the product in which GeH₃ goes to the Ge atom and GeH₃ to the Si atom, and its other values are for a path on which GeH₃ goes to the Si atom and GeH₃ to the Ge atom.", "r²SCAN+rVV10": -0.55, "HSE06-D3(BJ)": -0.7, "rev-vdW-DF2": -0.51, "RPBE": 0.05, "ωB97M-V": -0.64}, {"member": "(110), at two bonded surface atoms (bare Si and bare Ge)", "note": "Its own record lists a doubt.", "r²SCAN+rVV10": -0.53, "CCSD(T) on a cluster": -0.53, "HSE06-D3(BJ)": -0.67, "rev-vdW-DF2": -0.48, "RPBE": 0.18, "ωB97M-V on a cluster": -0.59}], "agreement": {"margin": 0.03, "all methods but RPBE and CCSD(T) on a cluster and ωB97M-V on a cluster": {"on_each_member's_sign": {"agree": 3, "disagree": 0}, "on_each_pair's_order": {"agree": 2, "disagree": 0, "too_close_to_tell": 1}}, "all methods": {"on_each_member's_sign": {"agree": 1, "disagree": 2}, "on_each_pair's_order": {"agree": 2, "disagree": 0, "too_close_to_tell": 1}}, "HSE06-D3(BJ) against r²SCAN+rVV10": {"on_each_member's_sign": {"agree": 3, "disagree": 0}, "on_each_pair's_order": {"agree": 2, "disagree": 0, "too_close_to_tell": 1}, "mean_difference": -0.163, "mean_absolute_difference_as_percent_of_the_mean_size": 29.0, "mean_absolute_difference_in_changes_between_members_as_percent_of_their_mean_size": 75.0}, "rev-vdW-DF2 against r²SCAN+rVV10": {"on_each_member's_sign": {"agree": 3, "disagree": 0}, "on_each_pair's_order": {"agree": 2, "disagree": 0, "too_close_to_tell": 1}, "mean_difference": -0.0333, "mean_absolute_difference_as_percent_of_the_mean_size": 16.6, "mean_absolute_difference_in_changes_between_members_as_percent_of_their_mean_size": 300.0}, "RPBE against r²SCAN+rVV10": {"on_each_member's_sign": {"agree": 1, "disagree": 2}, "on_each_pair's_order": {"agree": 2, "disagree": 0, "too_close_to_tell": 1}, "mean_difference": 0.613, "mean_absolute_difference_as_percent_of_the_mean_size": 108.9, "mean_absolute_difference_in_changes_between_members_as_percent_of_their_mean_size": 225.0}}}, {"quantity": "the reaction energy, in eV", "methods_and_checks": [{"for": ["(001)-2×1 with rebonded SB steps, at two neighbouring rebonded atoms at a step's foot (bare Si and bare Ge)", "(001)-2×1, at the two atoms of one dimer (bare Si and bare Ge)"], "about": "Plane-wave PAW DFT on slabs in the DFT code, with no zero-point terms. A learned potential proposed the structures, r²SCAN+rVV10 converged them, and any other method is a single point on those. This sort of step missed our check against measurements. Against 3 measured activation energies of hydrides' and HCl's sticking on Si(001) and Ge(001), with zero-point terms added and the lowest of our mechanisms for each, r²SCAN+rVV10 was off by 0.33 eV on average (98% of their mean size), and too low in each. On the same structures the error was 0.26 eV (77%) in HSE06-D3(BJ), 0.21 eV (62%) in rev-vdW-DF2, 0.19 eV (57%) in RPBE. An apparent activation energy of sticking is only a rough measure of the saddle's energy from the gas. RPBE has no dispersion term, so can put a state that dispersion binds, as it does a large adsorbed molecule, far too high. The methods' agreement is therefore also counted without it."}, {"for": ["(110), at two bonded surface atoms (bare Si and bare Ge)"], "about": "Plane-wave PAW DFT on slabs in the DFT code, with no zero-point terms. A learned potential proposed the structures, r²SCAN+rVV10 converged them, and any other method is a single point on those. This sort of step missed our check against measurements. Against 3 measured activation energies of hydrides' and HCl's sticking on Si(001) and Ge(001), with zero-point terms added and the lowest of our mechanisms for each, r²SCAN+rVV10 was off by 0.33 eV on average (98% of their mean size), and too low in each. On the same structures the error was 0.26 eV (77%) in HSE06-D3(BJ), 0.21 eV (62%) in rev-vdW-DF2, 0.19 eV (57%) in RPBE. An apparent activation energy of sticking is only a rough measure of the saddle's energy from the gas. RPBE has no dispersion term, so can put a state that dispersion binds, as it does a large adsorbed molecule, far too high. The methods' agreement is therefore also counted without it. A value “on a cluster” is a hybrid's on the slab, corrected to the named method on a cluster that is cut from it, and so isn't independent of that hybrid's."}], "members": [{"member": "(001)-2×1 with rebonded SB steps, at two neighbouring rebonded atoms at a step's foot (bare Si and bare Ge)", "note": "Its own record lists a doubt. Its reaction energy is for the product in which GeH₃ goes to the Si atom and GeH₃ to the Ge atom, and its other values are for a path on which GeH₃ goes to the Ge atom and GeH₃ to the Si atom.", "r²SCAN+rVV10": -2.55, "HSE06-D3(BJ)": -2.79, "rev-vdW-DF2": -2.48, "RPBE": -1.85}, {"member": "(001)-2×1, at the two atoms of one dimer (bare Si and bare Ge)", "note": "Its own record lists a doubt. Its reaction energy is for the product in which GeH₃ goes to the Ge atom and GeH₃ to the Si atom, and its other values are for a path on which GeH₃ goes to the Si atom and GeH₃ to the Ge atom.", "r²SCAN+rVV10": -2.43, "HSE06-D3(BJ)": -2.64, "rev-vdW-DF2": -2.17, "RPBE": -1.54, "ωB97M-V": -2.57}, {"member": "(110), at two bonded surface atoms (bare Si and bare Ge)", "note": "Its own record lists a doubt.", "r²SCAN+rVV10": -2.27, "HSE06-D3(BJ)": -2.5, "rev-vdW-DF2": -1.98, "RPBE": -1.11}], "agreement": {"margin": 0.03, "all methods but RPBE": {"on_each_member's_sign": {"agree": 3, "disagree": 0}, "on_each_pair's_order": {"agree": 3, "disagree": 0}}, "all methods": {"on_each_member's_sign": {"agree": 3, "disagree": 0}, "on_each_pair's_order": {"agree": 3, "disagree": 0}}, "HSE06-D3(BJ) against r²SCAN+rVV10": {"on_each_member's_sign": {"agree": 3, "disagree": 0}, "on_each_pair's_order": {"agree": 3, "disagree": 0}, "mean_difference": -0.227, "mean_absolute_difference_as_percent_of_the_mean_size": 9.4, "mean_absolute_difference_in_changes_between_members_as_percent_of_their_mean_size": 10.7}, "rev-vdW-DF2 against r²SCAN+rVV10": {"on_each_member's_sign": {"agree": 3, "disagree": 0}, "on_each_pair's_order": {"agree": 3, "disagree": 0}, "mean_difference": 0.207, "mean_absolute_difference_as_percent_of_the_mean_size": 8.6, "mean_absolute_difference_in_changes_between_members_as_percent_of_their_mean_size": 78.6}, "RPBE against r²SCAN+rVV10": {"on_each_member's_sign": {"agree": 3, "disagree": 0}, "on_each_pair's_order": {"agree": 3, "disagree": 0}, "mean_difference": 0.917, "mean_absolute_difference_as_percent_of_the_mean_size": 37.9, "mean_absolute_difference_in_changes_between_members_as_percent_of_their_mean_size": 164.3}}}]}